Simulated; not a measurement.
{"what": "The least recoil energy that knocks H off a surface, as in sputtering and in the ion step of plasma atomic layer etching", "surface": "β-Si₃N₄(0001) with 6.0 Cl and 6.0 NH per nm²", "kick": "It's given to the H atom, along the outward normal.", "series": "Other records change the material, its ending, the modifier, its coverage, the kicked atoms or the angle.", "method": "Born–Oppenheimer molecular dynamics in plane-wave PAW DFT, with r²SCAN in VASP, a cutoff of 400 eV and no dipole correction. It has Γ alone, Gaussian smearing of 0.08 eV, whose free energy it follows, and the PAW files Cl, H, N and Si.", "search": "The kicked atoms are given one common velocity, and the rest start still, at 0 K. Velocity Verlet moves them on VASP's forces, with no thermostat and a time step that keeps each move under about 0.1 Å. As bonds stretch, the electrons are solved again from spin-polarised starts, and a lower state is taken. A trial near the threshold then goes back to about where that state became the lower. The energy that it still gains is added to the outward motion of the kicked atoms and their ligands. A trial ends once the leading atom has turned back, or has come clear, with whatever it carries, by 2.5 Å more than the covalent radii's sum and at least 4 Å, or by 0.8 Å less once it's over the whole slab and pulled by under 0.2 eV/Å. One that does neither in 1.6 ps or 700 steps, or that nears the slab's next image, counts as not leaving. One that is clear counts as leaving if it has energy to spare. That is its kinetic energy along the normal, less the binding that remains and the numerical drift of the total energy, of which a hot molecule, or one with atoms that weren't kicked, is charged only its rise's share. The binding comes from the slab and the fragment calculated apart, each neutral and as it stands. Kicks are tried until one that takes it off and one that doesn't lie within 6%. That assumes that a stronger kick never does less, which can fail where the atom runs into others or can take them with it. Where that seemed likely, a weaker kick was tried too.", "limits": "This is one site and one direction, and counts only the first flight. What leaves is taken to be neutral, and the electrons stay in their lowest state that was found. Their total spin is free to change, which a real flight may be too quick for, and would then cost more. There are no vibrations, which would spread the threshold, and no spin–orbit coupling, which would lower it for a heavy open-shell atom. It isn't the ion energy at which sputtering begins, since an ion passes on only part of its energy, and that has to be turned outwards.", "check_against_measurements": "Three thresholds in r²SCAN were checked against electron-beam damage. A threshold's largest part is the energy to free an atom, which was checked by 24 elements' cohesive energies, without zero-point or spin–orbit terms. In r²SCAN those are a mean of 0.36 eV (6%) off, and the differences between elements 0.51 eV (25%), of which 94% have the right sign. The three thresholds meet the marks that were set beforehand, and those differences miss theirs, of 20%. Neither check has a surface of this sort, so it's unchecked.", "slab": "Cl₉H₂₇N₆₀Si₄₅, over 150 Å². The slab was cut from the bulk crystal, with five atomic planes. Its lowest layers are held at the bulk's places, and their cut bonds are capped with H. Its top was annealed with the learned potential PET-MAD-S 1.6, and r²SCAN+rVV10 then chose among several forms. The crystal's own narrow channels run straight through the slab, to its held back. Its lowest empty level lies at its back. Its lattice is r²SCAN+rVV10's, from our DFT code. Its free atoms were relaxed in r²SCAN in VASP, to a largest force of 0.03 eV/Å.", "threshold_in_r²SCAN": {"eV": 5.26, "between_eV": [5.118, 5.4], "found": "as the middle of those two kicks, to within 2.7%", "the_H_leaves_just_above_it_as": "H", "ratio_to_the_frozen_removal_energy": 1.05}, "the_kicked_atoms": {"about": "In r²SCAN, before the kick. Bonds are judged by distance, up to 1.25 times the covalent radii's sum, but none is counted between a compound's cations, and only one for an H on a non-metal. Bader's charges scatter by about 0.1 e between like atoms.", "kicked_mass_Da": 1.0, "depth_of_the_H_under_the_highest_atom_Å": 1.01, "bonds_to_the_rest_Å": {"H–N": [1.01]}, "Bader_charges_e": {"the_kicked_H": 0.48, "mean_of_the_atoms_that_hold_it": {"N": -2.01}}, "the_slab's_gap_on_these_k_points_eV": 4.94}, "frozen_removal_energy": {"about": "The energy to take the kicked atoms far away with every atom frozen, theirs and the slab's, as single points on the r²SCAN structure. The slab and the free atoms are each neutral, and each the lowest that a few starting spins led to. The other methods start from r²SCAN's electronic states, and only rVV10 has long-range dispersion. Nothing relaxes, so it's more than a desorption energy.", "eV": {"r²SCAN": 4.99, "r²SCAN+rVV10": 5.03, "PBEsol": 5.11, "RPBE": 4.71, "HSE06": 5.11}, "the_methods": "agree that it costs energy", "spread_eV": 0.4, "spread_%_of_r²SCAN's": 8.0, "moments_in_r²SCAN_μB": {"free H": 1, "the slab that is left": 1.0}}, "trials_in_r²SCAN": [{"kick_eV": 5.118, "outcome": "the H turned back", "after_fs": 15, "steps_calculated": 23, "highest_rise_Å": 1.34, "gained_by_changes_of_spin_state_eV": 0.03, "drift_of_the_total_energy_%_of_the_kick": 0.8}, {"kick_eV": 5.4, "outcome": "H leaves", "after_fs": 46, "steps_calculated": 48, "highest_rise_Å": 3.76, "kinetic_energy_along_the_normal_eV": 0.26, "binding_that_remains_eV": 0.02, "spare_eV": 0.23, "gained_by_changes_of_spin_state_eV": 0.01, "drift_of_the_total_energy_%_of_the_kick": 0.2}, {"kick_eV": 7.292, "outcome": "H leaves", "after_fs": 14, "steps_calculated": 37, "highest_rise_Å": 3.26, "kinetic_energy_along_the_normal_eV": 2.2, "binding_that_remains_eV": 0.03, "spare_eV": 2.14, "gained_by_changes_of_spin_state_eV": 0.07, "drift_of_the_total_energy_%_of_the_kick": 0.4}], "the_slowest_flight_that_left": {"about": "In r²SCAN, after the kick of 5.4 eV. The rise, the kinetic energy and the pull are along the normal, for the centre of mass of the kicked atoms with any ligands that hung on them, less any that have broken away. Their moment is that within the PAW spheres, which hold only part of it.", "columns": ["fs", "rise_Å", "kinetic_energy_eV", "the_cell's_potential_energy_eV", "pull_back_eV_per_Å", "moment_μB"], "rows": [[1.81, 0.53, 3.29, 2.09, 5.17, 0.0], [4.44, 1.04, 1.03, 4.21, 3.67, 0.0], [10.61, 1.55, 0.15, 5.08, 0.41, 0.33], [20.3, 2.03, 0.15, 5.1, -0.14, 0.37], [28.58, 2.52, 0.22, 5.1, -0.11, 0.38], [36.31, 3.05, 0.26, 5.03, -0.03, 0.38], [43.84, 3.58, 0.26, 5.02, 0.01, 0.38]], "hardest_pull_eV_per_Å": 5.26, "at_a_rise_of_Å": 0.44, "as_H_comes_clear": {"angle_from_the_normal_deg": 10, "kinetic_energy_of_its_sideways_motion_eV": 0.01, "kinetic_energy_of_the_slab_eV": 0.13, "largest_move_of_an_atom_of_the_slab_Å": 0.11}}, "least_energy_of_a_particle_that_could_give_the_kick": {"about": "By the kinematics of one elastic head-on collision, from the r²SCAN threshold. They hold only for one direct hit from behind the atom, as by an electron that has crossed a thin foil, and aren't thresholds for a plasma's ions.", "an_ion_eV": {"He": 8.18, "Ne": 29.0, "Ar": 54.8, "Kr": 112.0, "Xe": 174.0}, "an_electron_keV": 2.41}, "tests_of_the_method": {"The frozen removal energy in r²SCAN on a shifted 2×2 mesh": {"eV": 5.0, "difference_eV": 0.0, "difference_%": 0.0}}, "structure": {"about": "In Å, with atoms counted from 0.", "cell": [[13.158, 0.0, 0.0], [-6.579, 11.395, 0.0], [0.0, 0.0, 22.8]], "symbols": ["Si", "Si", "Si", "Si", "Si", "Si", "Si", "Si", "Si", "N", "N", "N", "N", "N", "N", "N", "N", "N", "N", "N", "N", "Si", "Si", "Si", "Si", "Si", "Si", "Si", "Si", "Si", "N", "N", "N", "N", "N", "N", "N", "N", "N", "N", "N", "N", "Si", "Si", "Si", "Si", "Si", "Si", "Si", "Si", "Si", "N", "N", "N", "N", "N", "N", "N", "N", "N", "N", "N", "N", "Si", "Si", "Si", "Si", "Si", "Si", "Si", "Si", "Si", "N", "N", "N", "N", "N", "N", "N", "N", "N", "N", "N", "N", "Si", "Si", "Si", "Si", "Si", "Si", "Si", "Si", "Si", "N", "N", "N", "N", "N", "N", "N", "N", "N", "N", "N", "N", "H", "H", "H", "H", "H", "H", "H", "H", "H", "H", "H", "H", "H", "H", "H", "H", "H", "H", "H", "H", "H", "H", "H", "H", "H", "H", "H", "Cl", "Cl", "Cl", "Cl", "Cl", "Cl", "Cl", "Cl", "Cl"], "positions": [[1.52, 2.207, 3.197], [1.52, 9.804, 3.197], [8.099, 6.006, 3.197], [3.908, 4.011, 3.197], [10.487, 0.212, 3.197], [-2.672, 7.809, 3.197], [1.152, 5.177, 3.197], [7.731, 1.378, 3.197], [7.731, 8.975, 3.197], [2.193, 3.798, 3.197], [8.772, 0.0, 3.197], [-4.386, 7.597, 3.197], [-0.203, 9.989, 3.197], [6.376, 6.19, 3.197], [-0.203, 2.392, 3.197], [4.609, 2.426, 3.197], [4.609, 10.023, 3.197], [-1.97, 6.225, 3.197], [-4.406, 10.375, 3.197], [2.173, 6.577, 3.197], [8.752, 2.779, 3.197], [5.059, 1.591, 4.649], [5.059, 9.188, 4.649], [-1.52, 5.39, 4.649], [-3.908, 11.183, 4.649], [2.672, 7.384, 4.649], [9.251, 3.586, 4.649], [-1.152, 10.017, 4.649], [5.427, 6.218, 4.649], [-1.152, 2.42, 4.649], [4.386, 0.0, 4.649], [4.386, 7.597, 4.649], [-2.193, 3.798, 4.649], [0.203, 5.205, 4.649], [6.782, 1.406, 4.649], [6.782, 9.003, 4.649], [1.97, 1.372, 4.649], [1.97, 8.969, 4.649], [8.549, 5.171, 4.649], [4.406, 4.818, 4.649], [10.985, 1.02, 4.649], [-2.173, 8.617, 4.649], [1.512, 2.209, 6.097], [1.513, 9.806, 6.097], [8.092, 6.008, 6.097], [3.91, 4.004, 6.097], [10.489, 0.205, 6.097], [-2.669, 7.802, 6.097], [1.156, 5.182, 6.097], [7.736, 1.384, 6.097], [7.736, 8.981, 6.097], [2.193, 3.798, 6.106], [8.772, 0.0, 6.106], [-4.386, 7.597, 6.106], [-0.215, 9.984, 6.098], [6.364, 6.185, 6.098], [-0.215, 2.387, 6.098], [4.619, 2.419, 6.098], [4.619, 10.016, 6.098], [-1.96, 6.217, 6.098], [-4.405, 10.388, 6.098], [2.174, 6.589, 6.098], [8.753, 2.791, 6.098], [5.069, 1.588, 7.557], [5.069, 9.184, 7.557], [-1.51, 5.386, 7.557], [-3.91, 11.193, 7.557], [2.669, 7.395, 7.557], [9.248, 3.596, 7.557], [-1.159, 10.009, 7.557], [5.42, 6.211, 7.557], [-1.16, 2.413, 7.557], [4.386, 0.0, 7.651], [4.386, 7.597, 7.651], [-2.193, 3.798, 7.651], [0.207, 5.188, 7.551], [6.786, 1.39, 7.551], [6.786, 8.987, 7.55], [1.983, 1.384, 7.55], [1.983, 8.98, 7.551], [8.561, 5.182, 7.551], [4.39, 4.824, 7.551], [10.969, 1.025, 7.55], [-2.189, 8.622, 7.551], [1.537, 2.222, 8.992], [1.538, 9.819, 8.993], [8.117, 6.021, 8.993], [3.886, 4.019, 8.993], [10.465, 0.22, 8.992], [-2.693, 7.817, 8.993], [1.155, 5.154, 8.993], [7.735, 1.356, 8.993], [7.735, 8.953, 8.992], [2.193, 3.798, 9.067], [8.772, 0.0, 9.067], [-4.386, 7.597, 9.067], [-0.141, 9.986, 8.922], [6.438, 6.188, 8.922], [-0.141, 2.389, 8.922], [4.58, 2.481, 8.922], [4.58, 10.078, 8.922], [-1.999, 6.279, 8.922], [-4.44, 10.323, 8.922], [2.139, 6.525, 8.922], [8.718, 2.727, 8.922], [4.546, 1.866, 2.36], [4.546, 9.463, 2.36], [-2.033, 5.664, 2.36], [-3.89, 10.602, 2.359], [2.69, 6.803, 2.359], [9.268, 3.005, 2.359], [-0.657, 10.323, 2.36], [5.922, 6.525, 2.36], [-0.657, 2.727, 2.36], [1.971, 1.461, 2.0], [1.971, 9.058, 2.0], [8.55, 5.26, 2.0], [4.328, 4.775, 2.0], [10.907, 0.976, 2.0], [-2.251, 8.573, 2.0], [0.28, 5.159, 2.0], [6.859, 1.361, 2.0], [6.859, 8.958, 2.0], [4.576, 1.95, 9.787], [4.576, 9.547, 9.787], [-2.004, 5.748, 9.786], [-3.978, 10.585, 9.787], [2.6, 6.787, 9.787], [9.179, 2.989, 9.787], [-0.599, 10.255, 9.787], [5.98, 6.458, 9.786], [-0.599, 2.658, 9.787], [2.047, 1.35, 10.796], [2.047, 8.947, 10.797], [8.625, 5.149, 10.797], [4.387, 4.896, 10.797], [10.966, 1.098, 10.796], [-2.192, 8.694, 10.797], [0.145, 5.149, 10.797], [6.725, 1.35, 10.797], [6.724, 8.947, 10.796]], "held_atoms": [0, 1, 2, 3, 4, 5, 6, 7, 8, 9, 10, 11, 12, 13, 14, 15, 16, 17, 18, 19, 20, 21, 22, 23, 24, 25, 26, 27, 28, 29, 30, 31, 32, 33, 34, 35, 36, 37, 38, 39, 40, 41, 105, 106, 107, 108, 109, 110, 111, 112, 113, 114, 115, 116, 117, 118, 119, 120, 121, 122], "kicked_atoms": [126], "direction_of_the_kick": [0, 0, 1], "moves_of_over_0.2_Å_by_the_end_of_the_trial_at_5.4_eV": {"H 126": [-1.13, -0.59, 3.76]}}, "run_times": ["r²SCAN relaxation in VASP (141 atoms): 356 s on 32 vCPUs (AMD EPYC).", "single point in VASP (r²SCAN), 6 runs (140 to 141 atoms): 83 to 696 s each on 32 vCPUs (AMD EPYC, Intel Xeon).", "single points of a free atom or molecule in VASP, in several spin states (r²SCAN) (1 atoms): 19 s on 16 vCPUs (Intel Xeon).", "a leg of a r²SCAN trajectory in VASP, 3 runs (141 atoms): 2,152 to 3,028 s each on 32 vCPUs (AMD EPYC, Intel Xeon).", "single points in VASP (r²SCAN, r²SCAN+rVV10, PBEsol, RPBE), 2 runs (140 to 141 atoms): 182 to 366 s each on 32 vCPUs (AMD EPYC, Intel Xeon).", "single points of a free atom or molecule in VASP, in several spin states (r²SCAN, r²SCAN+rVV10, PBEsol, RPBE) (1 atoms): 44 s on 16 vCPUs (Intel Xeon).", "r²SCAN single point in VASP, with Bader's charges by critic2 (141 atoms): 138 s on 32 vCPUs (AMD EPYC).", "single points in VASP (r²SCAN, HSE06), 2 runs (140 to 141 atoms): 501 to 1,067 s each on 32 vCPUs (AMD EPYC).", "single points of a free atom or molecule in VASP, in several spin states (r²SCAN, HSE06) (1 atoms): 64 s on 16 vCPUs (AMD EPYC)."]}